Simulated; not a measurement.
{"formula": "BaSr2Sb2", "space_group": "P-3m1", "property": "Seebeck coefficient against doping and temperature", "of": {"carriers": "electrons"}, "method": {"name": "Boltzmann equation at a constant relaxation time, on r²SCAN's bands with spin–orbit coupling and without rVV10", "program": "The DFT code and BoltzTraP2 26.3.1", "known_error": "In our only tests with gaps over 1 eV in r²SCAN, on three oxides and TiCoSb, whose gaps reach 2.2 eV, it fell short of all 14 measured coefficients, typically by a third. Our checks add no k-points between the lines that a note describes, so a value can occasionally be off by several times what they show, above all where many bands cross near an edge, as in a supercell."}, "notes": ["Each mass is that of one parabolic band with as many electrons and the same conductivity or Seebeck coefficient.", "The values without an axis are for grains of all orientations side by side.", "While one sign of carrier conducts, the coefficient depends on how the relaxation time changes with energy, and not on its length. The second set of values has scattering in proportion to the density of states, which in doped crystals missed measurements by more, nearly always falling short, and sometimes had the wrong sign.", "The highest power factor is sought among the dopings of 10¹⁷ to 10²¹ per cm³ that give the coefficient the carriers' own sign, and leave the Fermi level within 0.5 eV of the gap.", "Doping only moves the Fermi level in the static crystal's bands, which is crude at 10²¹ per cm³. Phonon drag and polarons are left out, and whether the crystal can be so doped or so heated isn't calculated.", "The remaining notes are on the crystal's structure and ground state.", "The gap in r²SCAN+rVV10 is typically 20 to 30% too narrow, by our tests."], "structure": {"cell": {"a": 5.442, "c": 8.193}, "sites": [["Ba", "1a", 0, 0, 0], ["Sr", "2d", "1/3", "2/3", 0.3484], ["Sb", "2d", "1/3", "2/3", 0.765]], "relaxed_in": "r²SCAN+rVV10", "starting_structure": "a calculated one, made by putting other elements into a structure from the Materials Project or the Crystallography Open Database and relaxing it with the learned potential PET-OMat"}, "values": {"net_doping_per_cm3": [1e+18, 1e+19, 1e+20, 1e+21], "seebeck_coefficient_microvolt_per_K": {"300 K": [-535, -338, -157, -54], "600 K": [-636, -438, -247, -95], "900 K": [-690, -495, -300, -124]}, "seebeck_coefficient_with_scattering_by_density_of_states_microvolt_per_K": {"300 K": [-482, -286, -108, -18], "600 K": [-570, -372, -181, -51], "900 K": [-626, -430, -236, -81]}, "seebeck_coefficient_by_axis_microvolt_per_K": {"a": {"300 K": [-532, -336, -154, -46], "600 K": [-627, -430, -238, -85], "900 K": [-680, -484, -289, -115]}, "c": {"300 K": [-541, -344, -165, -66], "600 K": [-651, -454, -263, -109], "900 K": [-707, -512, -316, -136]}}, "conductivity_over_relaxation_time_1e18_per_ohm_m_s": {"300 K": [0.042, 0.41, 4.0, 29], "600 K": [0.036, 0.35, 3.4, 27], "900 K": [0.031, 0.31, 3.0, 25]}, "conductivity_over_relaxation_time_by_axis_1e18_per_ohm_m_s": {"a": {"300 K": [0.042, 0.42, 4.0, 25], "600 K": [0.034, 0.34, 3.3, 23], "900 K": [0.028, 0.28, 2.7, 21]}, "c": {"300 K": [0.041, 0.41, 4.0, 35], "600 K": [0.038, 0.38, 3.7, 34], "900 K": [0.036, 0.35, 3.5, 32]}}, "undoped_seebeck_coefficient_microvolt_per_K": {"600 K": -394, "900 K": -375}, "undoped_seebeck_coefficient_with_scattering_by_density_of_states_microvolt_per_K": {"600 K": -413, "900 K": -422}, "undoped_seebeck_coefficient_by_axis_microvolt_per_K": {"a": {"600 K": -640, "900 K": -428}, "c": {"600 K": -83, "900 K": -300}}, "undoped_conductivity_over_relaxation_time_1e18_per_ohm_m_s": {"600 K": 1.4e-05, "900 K": 0.0022}, "undoped_conductivity_over_relaxation_time_by_axis_1e18_per_ohm_m_s": {"a": {"600 K": 1.2e-05, "900 K": 0.0019}, "c": {"600 K": 1.9e-05, "900 K": 0.0028}}, "undoped_carriers_of_each_sign_per_cm3": {"600 K": 260000000000000.0, "900 K": 5.1e+16}, "fermi_level_above_the_conduction_band_bottom_eV": {"300 K": [-0.1, -0.03, 0.04, 0.2], "600 K": [-0.25, -0.13, 0.0, 0.19], "900 K": [-0.44, -0.26, -0.07, 0.16]}, "conductivity_mass_in_electron_masses": {"300 K": [0.68, 0.68, 0.71, 0.98], "600 K": [0.79, 0.79, 0.82, 1.0], "900 K": [0.92, 0.92, 0.95, 1.1]}, "seebeck_mass_in_electron_masses": {"300 K": [1.4, 1.4, 1.4, 1.8], "600 K": [1.5, 1.5, 1.5, 1.7], "900 K": [1.6, 1.6, 1.6, 1.6]}, "highest_power_factor_over_relaxation_time_1e10_W_per_m_K2_s": {"300 K": 10, "600 K": 27, "900 K": 41}, "doping_at_that_power_factor_per_cm3": {"300 K": 1e+20, "600 K": 5e+20, "900 K": 6e+20}, "seebeck_coefficient_at_that_power_factor_microvolt_per_K": {"300 K": -132, "600 K": -139, "900 K": -162}, "gap_of_these_bands_eV": 1.37}, "ground_state": {"method": "r²SCAN+rVV10", "program": "dft", "energy_above_hull_meV_per_atom": 7, "magnetic_order": "none"}, "notes_on_the_results": {"notes": ["The bands have a gap of 1.37 eV, against a gap of 1.43 eV without spin–orbit coupling.", "Within 0.3 eV of their bottom, the conduction bands have minima at M (3 valleys). Valleys with a barrier of under 15 meV between them count as one. Where two bands cross, the interpolation can make the crossing look like a valley.", "The sums count the calculated bands' states within 1.2 eV of the band edges, with BoltzTraP2's limit on the Fermi function's argument (fd._FD_XMAX) set to 60. For the second set, our script finds the mean squared velocity at each energy in bins of 0.005 meV, on up to eight randomly shifted k-meshes.", "BoltzTraP2 interpolated the bands from 414 k-points that symmetry leaves distinct, and misses further points near the edges by about 1 meV. The crystal's lattice planes lie up to 8.2 Å apart, so each k-point near a band edge was put on a line of 20 across the zone, at right angles to those planes. As a check, the sums were repeated with lines of half as many, and with a Fourier series that is smoother from one line to the next, each time with other random shifts. That changes the given tables of Seebeck coefficients and conductivities by 2% or less, with a coefficient's size taken as at least 86 μV/K and at most 500.", "The undoped values hang on the gap, and the coefficient above all on the assumption that electrons and holes have the same relaxation time. At 600 and 900 K they hold only for a perfect crystal, since a real one's defects can outnumber so few carriers. At 300 K so few carriers cross the gap that they aren't given."]}, "run_times": {"this_property": ["r²SCAN single point, 2 runs (5 atoms): 6 s (75 k-points) and 12 s (240 k-points) on 4 vCPUs (AMD EPYC).", "r²SCAN single point with band energies, 2 runs (5 atoms, 75 k-points): 7 s (bands at 9 k-points) and 11 s (bands at 38 k-points) on 4 vCPUs (AMD EPYC).", "r²SCAN+SOC single point with band energies, 2 runs (5 atoms, 75 k-points): 9 s (bands at 31 k-points) and 15 s (bands at 96 k-points) on 16 vCPUs (AMD EPYC).", "r²SCAN+SOC single point with band energies (5 atoms, 75 k-points, bands at 12 k-points): 16 s on 4 vCPUs (AMD EPYC).", "r²SCAN+SOC single point with band energies, 2 runs (5 atoms, 75 k-points): 1.9 min (bands at 161 k-points) and 2.2 min (bands at 160 k-points) on 4 vCPUs (Intel Xeon).", "BoltzTraP2, band interpolation and Boltzmann transport, 3 runs (5 atoms, 8 bands): from 12 s to 19 s (both of those: 414 irreducible k-points) on 4 vCPUs (AMD EPYC), summing to 48 s.", "BoltzTraP2, band interpolation and search for valleys (5 atoms, 8 bands, 99 irreducible k-points): 2 s on 4 vCPUs (AMD EPYC).", "Together these used 30 vCPU-minutes."]}}